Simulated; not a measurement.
{"formula": "Rh3Ir2Pd", "space_group": "P4/mmm", "property": "optical response and colour of a metal", "method": {"name": "r²SCAN", "program": "dft", "known_error": "In our tests on 21 metals, its reflectance near 633 nm missed the measured one by 4 percentage points in the median, but by 19 to 28 in copper, TiN and AuAl₂, and in an earlier test by 38 in VN."}, "notes": ["The spectrum is that of independent particles, without local fields or spin–orbit coupling. The free electrons' damping isn't calculated, but taken as 0.1 eV. The transitions between bands are smeared by 0.1 eV, and their lifetimes, which would smooth peaks and dips, are left out.", "A reflectance is a flat surface's at normal incidence, and the colour is that of its mirror reflection in daylight. They and ε are means over polarisations. The film is free-standing and has that mean ε, and the sunlight is AM1.5G. The sphere is far smaller than the wavelength, and a value for a range is a mean over photon energy.", "The lowest plasmon is taken as the first energy at which ε₁ rises through zero with an ε₂ under 2, or under 5 if that zero is sharp."], "structure": {"cell": {"a": 2.707, "c": 11.53}, "sites": [["Rh", "1a", 0, 0, 0], ["Rh", "2g", 0, 0, 0.3265], ["Ir", "2h", 0.5, 0.5, 0.1671], ["Pd", "1d", 0.5, 0.5, 0.5]], "relaxed_in": "r²SCAN", "starting_structure": "a calculated one from the Alexandria database"}, "values": {"unscreened_plasma_energy_of_free_electrons_eV": 7.39, "least_unscreened_plasma_energy_over_polarisations_eV": 6.38, "polarisation_of_plasmon_and_onset": "across c", "lowest_plasmon_eV": null, "interband_onset_eV": null, "reflectance_percent": {"450 nm": 76, "550 nm": 80, "633 nm": 80, "650 nm": 80}, "permittivity_at_633_nm": {"ε1": -34, "ε2": 34}, "interband_ε2": {"0.5 eV": 256, "0.75 eV": 123, "1 eV": 72, "1.25 eV": 51, "1.5 eV": 44, "2 eV": 32, "3 eV": 15, "5 eV": 4.3}, "plasmonic_quality_−ε1/ε2_at_633_nm": 0.98, "colour_CIELAB": {"L*": 92, "a*": -1, "b*": 3, "C*": 3}, "sunlight_absorbed_by_an_opaque_piece_percent": 18, "daylight_through_a_10_nm_film_percent": 10, "width_of_hyperbolic_range_eV": 0.0, "absorption_of_a_small_sphere_in_water_um2_per_um3": {"400 to 700 nm": 6.9, "700 to 1350 nm": 1.5}, "mean_interband_ε2_from_800_to_2500_nm": 94}, "ground_state": {"method": "r²SCAN", "program": "dft", "energy_above_hull_meV_per_atom": 31, "magnetic_order": "none"}, "notes_on_the_results": {"notes": ["The free electrons' plasma energy is 7.39 eV (7.8 across c and 6.4 along c). The plasmon is given for light polarised across c, where the crystal conducts best. That polarisation's ε₁ first rises through zero at 8.77 eV, but with an ε₂ of 2.1 that is too damped to count as a plasmon. With such a loss a zero counts only if its width is under a fifth of its energy, and this one's width is 4.91 eV. That polarisation has no plasmon up to 24 eV.", "For light polarised across c, the ε₂ of the transitions between bands is already over 1 at 0.3 eV, the lowest energy that is looked at, so no onset is given.", "At 633 nm, depending on the polarisation, it reflects 81% across c and 78% along c, a contrast of 4 points by the unrounded values.", "The absorption of a small sphere of it in water has no strong, clear peak between 0.5 and 5 eV, but rises to 81 μm² per μm³ by 5 eV. The sphere's plasmon needs ε₁ near −3.5 and a small ε₂."]}, "run_times": {"this_property": ["r²SCAN single point with independent-particle optics (6 atoms, 676 k-points, 338-point k-mesh for the optics, 112 bands, k·p interpolation between the k-points): 2.0 min on 4 vCPUs (AMD EPYC)."]}}